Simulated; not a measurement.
{"formula": "Ti3Pt2Si3", "space_group": "Cmcm", "property": "optical response and colour of a metal", "method": {"name": "r²SCAN", "program": "dft", "known_error": "In our tests on 21 metals, its reflectance near 633 nm missed the measured one by 4 percentage points in the median, but by 19 to 28 in copper, TiN and AuAl₂, and in an earlier test by 38 in VN."}, "notes": ["The spectrum is that of independent particles, without local fields or spin–orbit coupling. The free electrons' damping isn't calculated, but taken as 0.1 eV. The transitions between bands are smeared by 0.1 eV, and their lifetimes, which would smooth peaks and dips, are left out.", "A reflectance is a flat surface's at normal incidence, and the colour is that of its mirror reflection in daylight. They and ε are means over polarisations. The film is free-standing and has that mean ε, and the sunlight is AM1.5G. The sphere is far smaller than the wavelength, and a value for a range is a mean over photon energy.", "The lowest plasmon is taken as the first energy at which ε₁ rises through zero with an ε₂ under 2, or under 5 if that zero is sharp. The strongest peak of energy loss can lie far higher. Over 8 eV ε₁ often grazes zero, so the plasmon can be many eV wide, and another zero could have counted. Its energy hasn't been tested against measurement."], "values": {"unscreened_plasma_energy_of_free_electrons_eV": 2.8, "least_unscreened_plasma_energy_over_polarisations_eV": 2.54, "polarisation_of_plasmon_and_onset": "along b", "lowest_plasmon_eV": 18.84, "interband_onset_eV": null, "reflectance_percent": {"450 nm": 48, "550 nm": 48, "633 nm": 52, "650 nm": 53}, "permittivity_at_633_nm": {"ε1": 2.4, "ε2": 21}, "interband_ε2": {"0.5 eV": 49, "0.75 eV": 38, "1 eV": 32, "1.25 eV": 26, "1.5 eV": 25, "2 eV": 20, "3 eV": 15, "5 eV": 11}, "colour_CIELAB": {"L*": 76, "a*": 2, "b*": 2, "C*": 3}, "sunlight_absorbed_by_an_opaque_piece_percent": 46, "daylight_through_a_10_nm_film_percent": 25, "width_of_hyperbolic_range_eV": 0.0, "absorption_of_a_small_sphere_in_water_um2_per_um3": {"400 to 700 nm": 14, "700 to 1350 nm": 4.8}, "mean_interband_ε2_from_800_to_2500_nm": 33}, "structure": {"cell": {"a": 3.808, "b": 10.078, "c": 12.537}, "sites": [["Ti", "4c", 0, 0.1385, 0.25], ["Ti", "8f", 0, 0.44, 0.1215], ["Pt", "8f", 0, 0.2746, 0.5934], ["Si", "4c", 0, 0.8646, 0.25], ["Si", "8f", 0, 0.1001, 0.0427]], "relaxed_in": "r²SCAN", "starting_structure": "a guess, made by putting other elements into a known structure and scaling its cell"}, "ground_state": {"method": "r²SCAN", "program": "dft", "energy_above_hull_meV_per_atom": 68, "magnetic_order": "none"}, "notes_on_the_results": {"notes": ["The free electrons' plasma energy is 2.80 eV (2.5 along a, 3.2 along b and 2.6 along c). The plasmon is given for light polarised along b, where the crystal conducts best. That polarisation's ε₁ first rises through zero at 0.64 eV, but with an ε₂ of 33 that is too damped to count as a plasmon. The lowest zero that is sharp, or has little loss, is the plasmon at 18.84 eV.", "For light polarised along b, the ε₂ of the transitions between bands is already over 1 at 0.3 eV, the lowest energy that is looked at, so no onset is given. A clear window, in which it stays under 1 just above the plasmon, is looked for only where the plasmon lies under 5 eV.", "At 633 nm, by axis, ε is 4.4 + 20i along a, −1.3 + 22i along b and 4.2 + 19i along c. Depending on the polarisation, it reflects 50% along a, 57% along b and 50% along c, a contrast of 7 points.", "The absorption of a small sphere of it in water has no strong, clear peak between 0.5 and 5 eV, but rises to 42 μm² per μm³ by 5 eV. The sphere's plasmon needs ε₁ near −3.5 and a small ε₂.", "From 4.67 eV to 6.16 eV, ε₁ is negative for one polarisation and positive for another, and that is the widest of several such stretches. But to count as hyperbolic it has to be larger in size than ε₂ in both, and no such range is 0.05 eV wide. Within that stretch it comes nearest at 5.08 eV, where ε is −2.4 + 10i along a, 3.7 + 11i along b and −0.92 + 11i along c."]}, "run_times": {"this_property": ["r²SCAN single point with independent-particle optics (16 atoms, 288 k-points, 144-point k-mesh for the optics, 210 bands, k·p interpolation between the k-points): 29 s on 16 vCPUs (AMD EPYC)."]}}